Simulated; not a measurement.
{"formula": "CsLiB2Cl8", "space_group": "R-3", "property": "spin–orbit splittings at the band edges", "method": {"name": "r²SCAN with spin–orbit coupling", "program": "dft", "known_error": "In our tests on 11 semiconductors with no atom heavier than tellurium, r²SCAN's split-off energies were typically 5% under the measured ones (in Carrier and Wei, arXiv:cond-mat/0403409), while its gaps are usually too narrow, and its spin splittings have had only one test against measurement (Sakano et al., arXiv:1205.3005)."}, "notes": ["The bands, and so the gap, were made self-consistent with spin–orbit coupling, with no atom moved.", "The crystal has an inversion, which with time reversal keeps every level twofold, so no band's spins are split.", "Coordinates of k are in the reciprocal axes of the conventional cell.", "The remaining notes are on the crystal's structure and ground state.", "The gap of a halide in r²SCAN+rVV10 is typically 25 to 35% too narrow, by our tests."], "values": {"r²SCAN_gap_without_the_coupling_eV": 6.72, "r²SCAN_gap_with_the_coupling_eV": 6.68, "valence_top_at": "Γ", "conduction_bottom_at": "near k = (0.61, −0.24, 0.54)", "valence_spin_splitting_meV": 0, "valence_spin_splitting_coefficient_α_eV_Å": 0, "conduction_spin_splitting_meV": 0, "conduction_spin_splitting_coefficient_α_eV_Å": 0}, "structure": {"cell": {"a": 6.03, "c": 26.511}, "sites": [["Cs", "3a", 0, 0, 0], ["Li", "3b", 0, 0, 0.5], ["B", "6c", 0, 0, 0.2466], ["Cl", "6c", 0, 0, 0.3167], ["Cl", "18f", 0.0044, 0.2954, 0.2242]], "relaxed_in": "r²SCAN+rVV10", "starting_structure": "a calculated one from the Alexandria database"}, "ground_state": {"method": "r²SCAN+rVV10", "program": "dft", "energy_above_hull_meV_per_atom": 16, "magnetic_order": "none"}, "notes_on_the_results": {"notes": ["Without the coupling, neither edge is a threefold level that lies clear of the other bands, so no split-off energy is given."]}, "run_times": {"this_property": ["r²SCAN single point, 2 runs (12 atoms): 5 s (32 k-points) and 17 s (196 k-points) on 4 vCPUs (Intel Xeon).", "r²SCAN single point with band energies, 5 runs (12 atoms, 32 k-points): from 7 s (bands at 15 k-points) to 19 s (bands at 30 k-points) on 4 vCPUs (Intel Xeon), summing to 72 s.", "r²SCAN+SOC single point with band energies (12 atoms, 32 k-points, with a search for the band edges over many further k-points): 10 s on 16 vCPUs (Intel Xeon).", "Together these used 8.9 vCPU-minutes."]}}